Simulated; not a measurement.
{"formula": "SrAu5", "space_group": "P6/mmm", "property": "surface energy and work function", "of": {"face": "(1 0 -1 0)", "termination": "half a plane of Au, with Au at 0.82 Å beneath it as cut"}, "method": {"name": "r²SCAN on a slab", "program": "dft", "known_error": "In our r²SCAN tests, work functions were 0.2 eV too low on average and up to 0.7 (37 faces of 16 crystals), and five elements' mean surface energies within 21% of measurement; compounds' are untested."}, "notes": ["The surface stress is rough: in our test on one face of a metal, it went from 0.8 to 1.9 N/m with the mesh and the thickness.", "The cut leaves half of one plane on each side, and a face that ends in a whole plane can have very different values.", "The cut breaks 30.7 Au–Au (2.82 to 3.27 Å) and 23.0 Sr–Au (3.27 to 3.65 Å) bonds per nm², for the two new faces together.", "The slab is bare and stoichiometric. A learned potential (PET-OMat) chose its cut and starting positions, from which r²SCAN relaxed it. A reconstruction may have been missed, and no other thickness was tried.", "The values leave out spin–orbit coupling."], "caution": "The crystal's structure or ground state is in some doubt; see the notes after the results.", "values": {"surface_energy_J_per_m2": 0.92, "work_function_eV": 4.62, "tensile_surface_stress_averaged_over_directions_N_per_m": 1.0, "outer_atoms_move_out_from_slab_middle_A": {"Au": -0.24}}, "structure": {"cell": {"a": 5.661, "c": 4.607}, "sites": [["Sr", "1a", 0, 0, 0], ["Au", "2c", "1/3", "2/3", 0], ["Au", "3g", 0.5, 0, 0.5]], "relaxed_in": "r²SCAN", "starting_structure": "a measured one from the Crystallography Open Database", "slab": {"atoms": 36, "thickness_A": 14.7, "surface_cell": {"a": 5.66, "b": 9.21, "gamma": 90.0}}}, "ground_state": {"method": "r²SCAN", "program": "dft", "energy_above_hull_meV_per_atom": 0, "magnetic_order": "none"}, "notes_on_the_results": {"notes": ["Another cut of this face gives 0.88 J/m², as the mean of its two sides.", "Another cut of this face gives 0.87 J/m², as the mean of its two sides.", "The remaining notes are on the crystal's structure and ground state.", "Learned potentials relaxed some other structures of this formula and put them higher, and DFT didn't calculate them, so one may still be lower."]}, "run_times": {"this_property": ["The learned potential PET-OMat, first guess at the structure, which DFT may not use (6 atoms): 12 s on 4 vCPUs (AMD EPYC).", "The learned potential PET-OMat, screening and relaxations of candidate slabs, 4 runs (at most 112 atoms): from 32 s (1 face) to 2.3 min (12 faces) on 16 vCPUs, summing to 4.4 min.", "r²SCAN relaxation in a fixed cell, 6 runs (cell with vacuum): from 16 s (18 atoms, 49 k-points, 4 steps) to 2.6 min (60 atoms, 15 k-points, 5 steps) on 16 vCPUs (AMD EPYC), summing to 6.9 min.", "r²SCAN single point, 7 runs: from 28 s (18 atoms, 120 k-points, cell with vacuum) to 2.6 min (60 atoms, 32 k-points, cell with vacuum) on 16 vCPUs (AMD EPYC), summing to 10 min.", "r²SCAN single point, 4 runs: from 14 s (6 atoms, 1,500 k-points) to 57 s (6 atoms, 1,728 k-points) on 4 vCPUs (AMD EPYC), summing to 2.8 min.", "Together these used 5.9 vCPU-hours.", "These runs were for 6 cuts of its faces together."]}}